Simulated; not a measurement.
{"formula": "Pr4O4(PO4)Cl", "space_group": "Pmn2_1", "property": "dielectric response", "method": {"name": "r²SCAN perturbation theory, at 0 K", "program": "our DFT code", "known_error": "In our tests against measurements, in r²SCAN, electronic permittivities of main-group and closed-shell compounds were typically 4% too high (65 crystals), and static ones under 20 were 4% off (85, mostly measured at room temperature); in oxides with 4f in the core, three electronic ones were within 7% and four static ones under 30 were 1 to 22% off."}, "notes": ["The indices and the reflectance, at normal incidence, hold well below the gap and above the vibrations, and the polarisability is by Clausius and Mossotti's relation. A single permittivity is a mean over directions, and the single index and the reflectance follow from the mean electronic permittivity. The principal indices are listed lowest first, and the birefringence is their spread.", "Tensors have x along a and y in the plane of a and b, and a Born tensor is that of the atom at its site's listed position, with a row for each direction of the field. An element's sites are numbered in the structure's order.", "The listed frequencies are harmonic, at Γ and transverse, with each degenerate set given once. Stability away from Γ wasn't calculated.", "The static permittivity is for a cell that keeps its shape, so it leaves out any part from a piezoelectric strain.", "The remaining notes are on the crystal's structure and ground state.", "Pr is calculated as trivalent, with its 4f electrons held in the core, so their moment and levels are left out. Its PAW file is pslibrary's, regenerated with an added f projector that was set by agreement with VASP.", "Pr's filled 4f level can really lie above the anions' bands, and narrow the gap greatly.", "The gap in r²SCAN is usually too narrow, unless a real 4f level lies inside it."], "caution": "The crystal's structure or ground state is in some doubt; see the notes after the results.", "structure": {"cell": {"a": 13.161, "b": 5.824, "c": 5.885}, "sites": [["Pr", "4b", 0.1599, 0.0116, 0], ["Pr", "4b", 0.1668, 0.4927, 0.4717], ["P", "2a", 0, 0.5271, 0.9393], ["O", "2a", 0, 0.4392, 0.69], ["O", "2a", 0, 0.7919, 0.9326], ["O", "4b", 0.0944, 0.4359, 0.064], ["O", "4b", 0.2335, 0.7548, 0.7406], ["O", "4b", 0.2531, 0.7589, 0.2329], ["Cl", "2a", 0, -0.0221, 0.4057]], "relaxed_in": "r²SCAN", "starting_structure": "a calculated one from the Materials Project"}, "values": {"static_permittivity": 17.3, "electronic_permittivity": 3.67, "ionic_permittivity": 13.6, "refractive_index": 1.92, "principal_refractive_indices": [1.854, 1.945, 1.95], "birefringence": 0.095, "reflectance_below_the_gap": 0.099, "electronic_polarisability_Å3_per_formula_unit": 25.4, "static_permittivity_tensor": [[20.0, 0, 0], [0, 18.3, 0], [0, 0, 13.5]], "electronic_permittivity_tensor": [[3.44, 0, 0], [0, 3.78, 0], [0, 0, 3.8]], "born_charges_e": [{"site": "Pr1", "mean": 3.88, "tensor": [[3.43, 0.08, -0.2], [0.31, 4.39, 0.09], [-0.11, 0.05, 3.81]]}, {"site": "Pr2", "mean": 3.93, "tensor": [[3.41, 0.04, 0.03], [-0.03, 3.84, 0.03], [-0.19, 0.04, 4.54]]}, {"site": "P", "mean": 3.64, "tensor": [[3.79, 0, 0], [0, 3.54, -0.3], [0, -0.02, 3.6]]}, {"site": "O1", "mean": -1.99, "tensor": [[-2.03, 0, 0], [0, -1.26, -0.24], [0, -0.3, -2.67]]}, {"site": "O2", "mean": -2.01, "tensor": [[-2.06, 0, 0], [0, -2.72, -0.1], [0, -0.21, -1.23]]}, {"site": "O3", "mean": -1.96, "tensor": [[-2.31, 0.49, -0.67], [0.4, -1.74, 0.18], [-0.53, 0.12, -1.84]]}, {"site": "O4", "mean": -2.5, "tensor": [[-1.8, 0.06, 0.09], [-0.02, -2.83, -0.2], [-0.02, -0.24, -2.88]]}, {"site": "O5", "mean": -2.5, "tensor": [[-1.78, 0, -0.13], [0.03, -2.83, -0.12], [-0.07, 0, -2.89]]}, {"site": "Cl", "mean": -1.34, "tensor": [[-1.6, 0, 0], [0, -1.23, 0.04], [0, 0.08, -1.18]]}], "infrared_active_frequencies_cm-1": [37, 47, 56, 57, 89, 94, 108, 110, 116, 123, 130, 132, 132, 140, 142, 153, 160, 161, 174, 178, 202, 205, 208, 211, 214, 229, 235, 236, 249, 295, 307, 309, 310, 336, 339, 341, 379, 381, 388, 416, 417, 445, 452, 467, 475, 478, 519, 549, 550, 557, 558, 562, 572, 573, 589, 938, 939, 991, 992, 1033, 1033, 1039], "permittivity_that_each_adds": [1.0, 0.0, 3.16, 2.41, 0.35, 0.82, 0.15, 0.0, 0.01, 0.01, 0.01, 0.0, 0.02, 0.06, 0.04, 0.12, 0.0, 0.12, 0.58, 0.5, 0.02, 0.0, 0.11, 0.05, 0.01, 0.07, 0.02, 0.0, 0.41, 0.53, 0.0, 0.01, 0.0, 0.22, 0.0, 1.03, 0.71, 0.32, 0.01, 0.02, 0.02, 0.0, 0.35, 0.0, 0.0, 0.02, 0.0, 0.0, 0.0, 0.02, 0.03, 0.03, 0.0, 0.01, 0.01, 0.01, 0.0, 0.04, 0.03, 0.02, 0.04, 0.07], "other_optical_frequencies_cm-1": [43, 76, 99, 119, 123, 132, 147, 178, 221, 275, 297, 315, 333, 378, 447, 469, 564, 598, 1075], "highest_polar_longitudinal_frequency_cm-1": 1075}, "ground_state": {"method": "r²SCAN", "program": "our DFT code", "energy_above_hull_meV_per_atom": 2, "magnetic_order_without_4f_moments": "none"}, "notes_on_the_results": {"notes": ["Of the 13.6 that the ions add to the mean permittivity, 3.16 comes from the vibration at 56 cm⁻¹ (kinetic energy 73% Cl and 21% Pr) and 2.41 from that at 57 cm⁻¹ (70% Cl, 18% O and 11% Pr). The lowest vibration that adds 0.1 or more is at 37 cm⁻¹ (76% Pr, 14% Cl and 11% O), and adds 1.00. The polar vibrations' mean frequency, weighted by what each adds and taken over inverse squares, is 71 cm⁻¹.", "The lowest optical vibration's kinetic energy is 76% Pr, 14% Cl and 11% O, and the highest one's 57% O and 43% P.", "The remaining notes are on the crystal's structure and ground state.", "The crystal's relaxation moved far from the starting structure."]}, "run_times": {"this_property": ["Our DFT code, r²SCAN DFPT Γ-point phonons, permittivity and Born charges with their ground state (28 atoms, 24 k-points, 96-point k-mesh for the field's response in a reduced basis): 18 min on 16 vCPUs (AMD EPYC)."]}}